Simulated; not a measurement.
{"formula": "LaSb3Te6", "space_group": "P2_1/m", "property": "point defect", "of": {"defect": "F on Te's site", "site": ["Te", "2e", 0.6013, 0.25, 0.9208]}, "method": {"name": "r²SCAN+rVV10 supercell at one k-point, searched from several starting structures in PBEsol, corrected for its size, and set against HSE06's band edges", "program": "VASP 6.6.1, with our DFT code for the band edges and the permittivity, and pydefect 0.10.1 for the correction"}, "notes": ["F₂ is taken as no richer than at 1000 K and 1 bar, and all else is at 0 K.", "The remaining notes are on the crystal's structure and ground state.", "Without spin–orbit coupling, a narrow gap in r²SCAN+rVV10 of a compound of Sb, Te, Hg or Tl can be too wide as well as too narrow.", "With spin–orbit coupling a gap in r²SCAN+rVV10 is usually too narrow, so it needn't be nearer the real one than the gap without."], "caution": "Some of these results are doubtful; see the notes after them.", "values": {"host_band_gap_eV": 0.83, "stable_charges": [1, 0, -1], "transition_levels": [{"charges": "+1/0", "above_valence_band_eV": 0.39, "below_conduction_band_eV": 0.44}, {"charges": "0/-1", "above_valence_band_eV": 0.4, "below_conduction_band_eV": 0.44}], "formation_energy_with_fermi_level_at_valence_band_top_eV": {"+1": 1.07, "0": 1.46, "-1": 1.86}, "formation_energy_with_fermi_level_in_mid_gap_eV": 1.44, "growth_for_these_energies": {"favours_the_defect": "most", "chemical_potentials_from_elements_at_0_K_eV": {"F": -4.6, "Te": -0.2}, "in_equilibrium_with": ["the phases into which the crystal would decompose, in its place", "solid LaTe₂ from the Materials Project", "solid Sb₈Te₉", "solid Sb₂Te₃ from the Materials Project", "solid La₂TeF₄ from Alexandria"]}, "unpaired_electrons": {"+1": 0, "0": 1, "-1": 0}, "capture_of_a_carrier": {"charge_before": 0, "captures": "electron", "zero_phonon_line_eV": 0.44, "relaxation_energy_eV": 0.28, "mean_phonon_energy_meV": 10, "huang_rhys_factor": 29.0, "classical_barrier_to_nonradiative_capture_eV": 0.02, "emission_peak_if_radiative_eV": null, "emission_width_at_300_K_eV": null}}, "structure": {"cell": {"a": 13.04, "b": 4.298, "c": 13.028, "beta": 109.71}, "sites": [["La", "2e", 0.1941, 0.25, 0.0425], ["Sb", "2e", 0.3466, 0.25, 0.4537], ["Sb", "2e", 0.6073, 0.25, 0.1432], ["Sb", "2e", 0.9508, 0.25, 0.6917], ["Te", "2e", 0.1286, 0.25, 0.476], ["Te", "2e", 0.2346, 0.25, 0.798], ["Te", "2e", 0.5659, 0.25, 0.3867], ["Te", "2e", 0.6013, 0.25, 0.9208], ["Te", "2e", 0.756, 0.25, 0.7456], ["Te", "2e", 0.9743, 0.25, 0.1141]], "relaxed_in": "r²SCAN+rVV10", "starting_structure": "a guess, made by putting other elements into a known structure and scaling its cell"}, "ground_state": {"method": "r²SCAN+rVV10", "program": "our DFT code", "energy_above_hull_meV_per_atom": 33, "magnetic_order": "none"}, "notes_on_the_results": {"notes": ["Charges from +1 to −1 were calculated, in a supercell of 60 atoms whose images lie 12.9 Å apart. There, at one mean-value k-point, away from Γ, VASP relaxed 13 defect structures with PBEsol, and then, with r²SCAN+rVV10, the best at each charge that the defect held. A relaxation stops, often at its first step in the second functional, once it is predicted to gain under 4 meV more in the first or 8 meV in the second, and that gain is counted. One that runs out of steps may have up to 50 meV left. The size correction (after Kumagai and Oba) uses a static permittivity of 23 to 55 by axis. Of three sites it is on the one that is lowest at a charge of +1, by 0.38 and 0.73 eV in PBEsol. Its other charges were started only there, and on another site its levels may differ. Of the six sites that Te has, only three were calculated.", "Aligned by the mean electrostatic potential, HSE06's valence-band top lies 0.13 eV below r²SCAN+rVV10's, and its conduction-band bottom 0.11 eV above r²SCAN+rVV10's, whose gap is 0.59 eV with the supercell's settings. These values leave out spin–orbit coupling, which narrows the ground state's gap by 0.18 eV. Unless it is said below, a deep level stays put while those edges move, so its depth changes by that edge's shift.", "At a charge of +1, it has 2 La at 2.34 Å, where Te had 3 Sb at 2.87 to 3.34 Å and 2 La at 3.33 Å (of which 3 Sb are now 3.41 to 4.48 Å away), and lies 1.3 Å off the site. At a charge of 0, with one unpaired electron and 44% of the atoms' spin on one Sb, it has 2 La at 2.33 Å, where Te had 3 Sb at 2.87 to 3.34 Å and 2 La at 3.33 Å (of which 3 Sb are now 3.29 to 4.46 Å away), and lies 1.4 Å off the site. At a charge of −1, it has 2 La at 2.33 Å, where Te had 3 Sb at 2.87 to 3.34 Å and 2 La at 3.33 Å (of which 3 Sb are now 3.28 to 4.53 Å away), and lies 1.4 Å off the site.", "These energies put the crystal 33 meV per atom above its competing phases of other formulas, so it is taken as level with them, which narrows the chemical potentials' range or fixes them.", "At a charge of 0 the defect can capture an electron from the conduction-band bottom, which frees 0.44 eV. The atoms then move, by 7.5 amu^½ Å in mass-weighted distance, and give 0.28 eV to phonons, so the emission peaks at 0.16 eV. Of that relaxation, 0.05 eV is the correction for the cell's size, mostly for the ions' polarisation beyond it. The motion and its forces are only those within the cell. By the forces that set off that motion, the phonons' mean energy is 10 meV, and so the Huang–Rhys factor is 29. That makes the band 0.12 eV wide at half its height in the cold, and 0.28 eV at 300 K. The two states' parabolas cross 0.02 eV up, which is the classical barrier to capture without light. Any error in HSE06's gap passes into these energies. Stiff modes rule the phonons' mean energy, so the Huang–Rhys factor is a lower bound. By these energies so much of what the capture frees goes to phonons that it would hardly give light, so its peak and width are only for information. In our tests in GaN, this method's emission peaks were 0.15 to 0.9 eV too low.", "The charge 0 is stable by only 0.01 eV, which is within this method's error, so it may not be stable at all. Only the nearest neighbours are listed, so longer bonds may be left out.", "The remaining notes are on the crystal's structure and ground state.", "The ground state's band edges weren't searched for again with spin–orbit coupling, so its gap with that may be too wide."], "on_the_method": {"known_error": "Twenty donors' levels were 0.15 eV from measured ones on average, but the seven deeper than 0.1 eV were 0.4 off and the worst 1.4; formation energies were 0.5 eV off for Schottky and Frenkel pairs, nearly all in halides, and a like calculation of neutral oxygen vacancies was 0.8 eV off."}}, "run_times": {"this_property": ["Our DFT code, r²SCAN single point (20 atoms, 18 k-points): 24 s on 4 vCPUs (AMD EPYC).", "Our DFT code, r²SCAN single point (20 atoms, 56 k-points): 14 s on 16 vCPUs (AMD EPYC).", "Our DFT code, r²SCAN single point with band energies, 5 runs (20 atoms): from 13 s (36 k-points, bands at 4 k-points) to 44 s (40 k-points, bands at 86 k-points) on 16 vCPUs, summing to 2.1 min.", "Our DFT code, HSE06 single point with band energies (20 atoms, 18 k-points, bands at 3 k-points): 3.8 min on 32 vCPUs (Intel Xeon).", "Our DFT code, r²SCAN DFPT Γ-point phonons, permittivity and Born charges with their ground state (20 atoms, 56 k-points, 312-point k-mesh for the density and further k-points of its own for the field's response): 5.5 min on 32 vCPUs (AMD EPYC).", "pydefect, finite-size charge corrections, 14 runs: 2 to 3 s each on 4 vCPUs (AMD EPYC), summing to 33 s.", "Its runs, timed or not, include those on the perfect crystal, and any on an element, but not those behind its hull of competing phases."]}}